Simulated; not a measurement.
{"series": "A free film of a compound in the phase wurtzite (P6₃mc) with (11-20) faces, 5 layers of cations thick, at its crystal's own lattice, bare", "what_changes": "the compound", "about": "These values are gathered from the members' own records, and the series may have further members that aren't given here. A pair of members is compared in the methods that have both. The methods disagree on it if two put it in opposite orders, each by more than any stated margin, and it's otherwise too close to tell if one is within that margin. Signs are counted likewise. A percentage is null where the mean size is within the margin. Agreement between methods doesn't show that they're right.", "quantities": [{"quantity": "the mean surface energy of its two faces, in J/m²", "methods_and_checks": ["Single points, in VASP unless another code is named, on r²SCAN+rVV10 structures that the learned potential PET-MAD searched, at 0 K with static nuclei. One-shot HSE06 is HSE06's energy and levels on r²SCAN+rVV10's orbitals, without self-consistency. r²SCAN+rVV10's bare surface energies, as means over Wulff shapes, against 17 measured on oxides, nearly all by calorimetry on powders: 28% off on average (our mark is 25%), and 7 are too large in size; the changes between them are 79% off (mark 50%), and 37 of 49 go the right way. This missed our marks. The measurements disagree too: monoclinic ZrO2 has 3.45 J/m² by its heat of solution (Radha et al., 2009), and 1.93 by that of adsorbing water (Drazin and Castro, 2015). r²SCAN+rVV10's shifts of the outer atoms, against 18 from diffraction on TiO2, Al2O3, MgO and ZnO: 64% off on average (our mark is 40%), and 12 are too large in size; 16 of 18 have the right sign. This missed our marks. A search with twice the effort, from another seed, found a lower form, by over 0.02 J/m², in 0 of 40 bare films that keep their phase. The largest gain was 0.00 J/m², or 0% of their mean surface energy. The records give the forms so found, but a film with no such start may have missed as much."], "members": [{"member": "AlN", "r²SCAN+rVV10": 2.743, "r²SCAN": 2.549, "PBEsol": 2.45, "LDA": 2.587, "one-shot HSE06": 2.458, "HSE06": 2.452}, {"member": "GaN", "r²SCAN+rVV10": 2.193, "r²SCAN": 1.971, "PBEsol": 1.872, "LDA": 2.051, "one-shot HSE06": 1.881, "HSE06": 1.876}, {"member": "ZnO", "r²SCAN+rVV10": 1.351, "r²SCAN": 1.172, "PBEsol": 1.052, "LDA": 1.223, "one-shot HSE06": 1.046, "HSE06": 1.044}], "agreement": {"margin": 0.02, "all methods": {"on_each_member's_sign": {"agree": 3, "disagree": 0}, "on_each_pair's_order": {"agree": 3, "disagree": 0}}, "r²SCAN against r²SCAN+rVV10": {"on_each_member's_sign": {"agree": 3, "disagree": 0}, "on_each_pair's_order": {"agree": 3, "disagree": 0}, "mean_difference": -0.198, "mean_absolute_difference_as_percent_of_the_mean_size": 9.5, "mean_absolute_difference_in_changes_between_members_as_percent_of_their_mean_size": 3.1}, "PBEsol against r²SCAN+rVV10": {"on_each_member's_sign": {"agree": 3, "disagree": 0}, "on_each_pair's_order": {"agree": 3, "disagree": 0}, "mean_difference": -0.304, "mean_absolute_difference_as_percent_of_the_mean_size": 14.5, "mean_absolute_difference_in_changes_between_members_as_percent_of_their_mean_size": 2.0}, "LDA against r²SCAN+rVV10": {"on_each_member's_sign": {"agree": 3, "disagree": 0}, "on_each_pair's_order": {"agree": 3, "disagree": 0}, "mean_difference": -0.142, "mean_absolute_difference_as_percent_of_the_mean_size": 6.8, "mean_absolute_difference_in_changes_between_members_as_percent_of_their_mean_size": 2.0}, "one-shot HSE06 against r²SCAN+rVV10": {"on_each_member's_sign": {"agree": 3, "disagree": 0}, "on_each_pair's_order": {"agree": 3, "disagree": 0}, "mean_difference": -0.301, "mean_absolute_difference_as_percent_of_the_mean_size": 14.3, "mean_absolute_difference_in_changes_between_members_as_percent_of_their_mean_size": 1.9}, "HSE06 against r²SCAN+rVV10": {"on_each_member's_sign": {"agree": 3, "disagree": 0}, "on_each_pair's_order": {"agree": 3, "disagree": 0}, "mean_difference": -0.305, "mean_absolute_difference_as_percent_of_the_mean_size": 14.6, "mean_absolute_difference_in_changes_between_members_as_percent_of_their_mean_size": 1.9}}}, {"quantity": "the film's energy over the compound's usual crystal, in meV per cation", "methods_and_checks": ["Single points, in VASP unless another code is named, on r²SCAN+rVV10 structures that the learned potential PET-MAD searched, at 0 K with static nuclei. One-shot HSE06 is HSE06's energy and levels on r²SCAN+rVV10's orbitals, without self-consistency. r²SCAN+rVV10's bare surface energies, as means over Wulff shapes, against 17 measured on oxides, nearly all by calorimetry on powders: 28% off on average (our mark is 25%), and 7 are too large in size; the changes between them are 79% off (mark 50%), and 37 of 49 go the right way. This missed our marks. The measurements disagree too: monoclinic ZrO2 has 3.45 J/m² by its heat of solution (Radha et al., 2009), and 1.93 by that of adsorbing water (Drazin and Castro, 2015). r²SCAN+rVV10's shifts of the outer atoms, against 18 from diffraction on TiO2, Al2O3, MgO and ZnO: 64% off on average (our mark is 40%), and 12 are too large in size; 16 of 18 have the right sign. This missed our marks. A search with twice the effort, from another seed, found a lower form, by over 0.02 J/m², in 0 of 40 bare films that keep their phase. The largest gain was 0.00 J/m², or 0% of their mean surface energy. The records give the forms so found, but a film with no such start may have missed as much."], "members": [{"member": "AlN", "r²SCAN+rVV10": 914.1, "r²SCAN": 849.5, "PBEsol": 816.4, "LDA": 862.1, "one-shot HSE06": 819.3, "HSE06": 817.3}, {"member": "GaN", "r²SCAN+rVV10": 783.4, "r²SCAN": 704.0, "PBEsol": 668.7, "LDA": 732.9, "one-shot HSE06": 672.0, "HSE06": 670.0}, {"member": "ZnO", "r²SCAN+rVV10": 490.7, "r²SCAN": 425.7, "PBEsol": 382.3, "LDA": 444.2, "one-shot HSE06": 379.9, "HSE06": 379.2}], "agreement": {"margin": 3.0, "all methods": {"on_each_member's_sign": {"agree": 3, "disagree": 0}, "on_each_pair's_order": {"agree": 3, "disagree": 0}}, "r²SCAN against r²SCAN+rVV10": {"on_each_member's_sign": {"agree": 3, "disagree": 0}, "on_each_pair's_order": {"agree": 3, "disagree": 0}, "mean_difference": -69.7, "mean_absolute_difference_as_percent_of_the_mean_size": 9.6, "mean_absolute_difference_in_changes_between_members_as_percent_of_their_mean_size": 3.5}, "PBEsol against r²SCAN+rVV10": {"on_each_member's_sign": {"agree": 3, "disagree": 0}, "on_each_pair's_order": {"agree": 3, "disagree": 0}, "mean_difference": -107.0, "mean_absolute_difference_as_percent_of_the_mean_size": 14.7, "mean_absolute_difference_in_changes_between_members_as_percent_of_their_mean_size": 4.0}, "LDA against r²SCAN+rVV10": {"on_each_member's_sign": {"agree": 3, "disagree": 0}, "on_each_pair's_order": {"agree": 3, "disagree": 0}, "mean_difference": -49.7, "mean_absolute_difference_as_percent_of_the_mean_size": 6.8, "mean_absolute_difference_in_changes_between_members_as_percent_of_their_mean_size": 1.3}, "one-shot HSE06 against r²SCAN+rVV10": {"on_each_member's_sign": {"agree": 3, "disagree": 0}, "on_each_pair's_order": {"agree": 3, "disagree": 0}, "mean_difference": -106.0, "mean_absolute_difference_as_percent_of_the_mean_size": 14.5, "mean_absolute_difference_in_changes_between_members_as_percent_of_their_mean_size": 3.9}, "HSE06 against r²SCAN+rVV10": {"on_each_member's_sign": {"agree": 3, "disagree": 0}, "on_each_pair's_order": {"agree": 3, "disagree": 0}, "mean_difference": -107.0, "mean_absolute_difference_as_percent_of_the_mean_size": 14.7, "mean_absolute_difference_in_changes_between_members_as_percent_of_their_mean_size": 3.9}}}, {"quantity": "the film's gap, in eV", "methods_and_checks": ["Single points, in VASP unless another code is named, on r²SCAN+rVV10 structures that the learned potential PET-MAD searched, at 0 K with static nuclei. One-shot HSE06 is HSE06's energy and levels on r²SCAN+rVV10's orbitals, without self-consistency. The crystals' ionisation energies in HSE06, one-shot or self-consistent, against 9 from photoemission on oxides and GaN: 7% off on average (our mark is 10%), and 3 are too large in size; the changes between them are 71% off (mark 50%), and 24 of 27 go the right way. This missed our marks. A search with twice the effort, from another seed, found a lower form, by over 0.02 J/m², in 0 of 40 bare films that keep their phase. The largest gain was 0.00 J/m², or 0% of their mean surface energy. The records give the forms so found, but a film with no such start may have missed as much. One-shot gaps are wider than self-consistent ones by 10% in TiO2, 32% in CeO2, and within 5% of them in our other compounds that had both."], "members": [{"member": "AlN", "r²SCAN+rVV10": 3.25, "one-shot HSE06": 3.96, "HSE06": 3.98}, {"member": "GaN", "r²SCAN+rVV10": 2.03, "one-shot HSE06": 2.93, "HSE06": 2.93}, {"member": "ZnO", "r²SCAN+rVV10": 1.72, "one-shot HSE06": 3.04, "HSE06": 2.98}], "agreement": {"margin": 0.05, "all methods": {"on_each_member's_sign": {"agree": 3, "disagree": 0}, "on_each_pair's_order": {"agree": 2, "disagree": 1}}, "one-shot HSE06 against r²SCAN+rVV10": {"on_each_member's_sign": {"agree": 3, "disagree": 0}, "on_each_pair's_order": {"agree": 2, "disagree": 1}, "mean_difference": 0.977, "mean_absolute_difference_as_percent_of_the_mean_size": 41.9, "mean_absolute_difference_in_changes_between_members_as_percent_of_their_mean_size": 39.9}, "HSE06 against r²SCAN+rVV10": {"on_each_member's_sign": {"agree": 3, "disagree": 0}, "on_each_pair's_order": {"agree": 2, "disagree": 0, "too_close_to_tell": 1}, "mean_difference": 0.963, "mean_absolute_difference_as_percent_of_the_mean_size": 41.3, "mean_absolute_difference_in_changes_between_members_as_percent_of_their_mean_size": 34.6}}}, {"quantity": "the crystal's ionisation energy through the film's faces, as their mean, in eV", "methods_and_checks": ["Single points, in VASP unless another code is named, on r²SCAN+rVV10 structures that the learned potential PET-MAD searched, at 0 K with static nuclei. One-shot HSE06 is HSE06's energy and levels on r²SCAN+rVV10's orbitals, without self-consistency. The crystals' ionisation energies in HSE06, one-shot or self-consistent, against 9 from photoemission on oxides and GaN: 7% off on average (our mark is 10%), and 3 are too large in size; the changes between them are 71% off (mark 50%), and 24 of 27 go the right way. This missed our marks. A search with twice the effort, from another seed, found a lower form, by over 0.02 J/m², in 0 of 40 bare films that keep their phase. The largest gain was 0.00 J/m², or 0% of their mean surface energy. The records give the forms so found, but a film with no such start may have missed as much. One-shot gaps are wider than self-consistent ones by 10% in TiO2, 32% in CeO2, and within 5% of them in our other compounds that had both."], "members": [{"member": "AlN", "r²SCAN+rVV10": 6.37, "one-shot HSE06": 6.93, "HSE06": 6.81}, {"member": "GaN", "r²SCAN+rVV10": 6.2, "one-shot HSE06": 6.75, "HSE06": 6.6}, {"member": "ZnO", "r²SCAN+rVV10": 6.31, "one-shot HSE06": 7.37, "HSE06": 7.1}], "agreement": {"margin": 0.05, "all methods": {"on_each_member's_sign": {"agree": 3, "disagree": 0}, "on_each_pair's_order": {"agree": 2, "disagree": 1}}, "one-shot HSE06 against r²SCAN+rVV10": {"on_each_member's_sign": {"agree": 3, "disagree": 0}, "on_each_pair's_order": {"agree": 2, "disagree": 1}, "mean_difference": 0.723, "mean_absolute_difference_as_percent_of_the_mean_size": 11.5, "mean_absolute_difference_in_changes_between_members_as_percent_of_their_mean_size": 300.0}, "HSE06 against r²SCAN+rVV10": {"on_each_member's_sign": {"agree": 3, "disagree": 0}, "on_each_pair's_order": {"agree": 2, "disagree": 1}, "mean_difference": 0.543, "mean_absolute_difference_as_percent_of_the_mean_size": 8.6, "mean_absolute_difference_in_changes_between_members_as_percent_of_their_mean_size": 229.4}}}, {"quantity": "the mean surface stress, in N/m", "methods_and_checks": ["Single points, in VASP unless another code is named, on r²SCAN+rVV10 structures that the learned potential PET-MAD searched, at 0 K with static nuclei. One-shot HSE06 is HSE06's energy and levels on r²SCAN+rVV10's orbitals, without self-consistency. It hasn't been checked against measurements. A search with twice the effort, from another seed, found a lower form, by over 0.02 J/m², in 0 of 40 bare films that keep their phase. The largest gain was 0.00 J/m², or 0% of their mean surface energy. The records give the forms so found, but a film with no such start may have missed as much."], "members": [{"member": "AlN", "r²SCAN+rVV10": -0.74}, {"member": "GaN", "r²SCAN+rVV10": -0.68}, {"member": "ZnO", "r²SCAN+rVV10": -0.54}]}, {"quantity": "the polar shift in the film's middle, as a percentage of the crystal's", "methods_and_checks": ["Single points, in VASP unless another code is named, on r²SCAN+rVV10 structures that the learned potential PET-MAD searched, at 0 K with static nuclei. One-shot HSE06 is HSE06's energy and levels on r²SCAN+rVV10's orbitals, without self-consistency. It hasn't been checked against measurements. A search with twice the effort, from another seed, found a lower form, by over 0.02 J/m², in 0 of 40 bare films that keep their phase. The largest gain was 0.00 J/m², or 0% of their mean surface energy. The records give the forms so found, but a film with no such start may have missed as much."], "members": [{"member": "AlN", "r²SCAN+rVV10": 100.0}, {"member": "GaN", "r²SCAN+rVV10": 100.0}, {"member": "ZnO", "r²SCAN+rVV10": 100.0}]}]}